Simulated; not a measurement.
{"formula": "Mg3NiIn", "space_group": "C2/m", "property": "Bader charges", "method": {"name": "r²SCAN, with Bader's analysis of the density", "program": "our DFT code", "known_error": "In our tests on over 100 crystals, our DFT code's and VASP's mean charges of an element differed by 0.01 e in the median, and by about 0.3 e at most, in perchlorates, where our DFT code's match a calculation with all the electrons."}, "notes": ["A Bader charge is not an oxidation state: in a salt it's usually smaller, and in an alloy it also counts how the atoms share the space.", "Our own script averages the atoms' charges, and gives any maximum of the density on a bond between two like atoms of a non-metal or metalloid to those atoms.", "Electrons between the atoms, as in an electride, count as an atom's unless the density has a maximum there."], "structure": {"cell": {"a": 10.258, "b": 7.816, "c": 6.95, "beta": 130.64}, "sites": [["Mg", "4i", 0.0488, 0, 0.2536], ["Mg", "8j", 0.2214, 0.3123, 0.1682], ["Ni", "4i", 0.2613, 0, 0.1338], ["In", "4i", 0.4188, 0, 0.6163]], "relaxed_in": "r²SCAN", "starting_structure": "a calculated one from the Alexandria database"}, "values": {"mean_charges_e": {"Mg": 1.37, "Ni": -2.98, "In": -1.12}, "mean_basin_volumes_Å3": {"Mg": 9.5, "Ni": 39.0, "In": 38.2}}, "ground_state": {"method": "r²SCAN", "program": "our DFT code", "energy_above_hull_meV_per_atom": 97, "magnetic_order": "none"}, "run_times": {"this_property": ["Our DFT code, r²SCAN single point with Bader charges (10 atoms, 448 k-points): 25 s on 16 vCPUs (Intel Xeon)."]}}